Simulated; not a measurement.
{"formula": "Sr2AlNbO6", "space_group": "Fm-3m", "property": "relaxed structure and ground state", "method": {"name": "B3LYP", "program": "dft", "in_general": "The crystal is relaxed with density functional theory in a plane-wave PAW code, using B3LYP, a hybrid functional that was fitted to molecules, with a fifth of exact exchange, with spin. DFT starts from a learned potential's guess (PET-MAD or PET-OMat) where that lies near the starting structure, and from the starting structure too where the guess goes far. A few collinear magnetic orders are tried wherever a moment survives, and the relaxation keeps the starting symmetry unless such an order lowers it. All this is at 0 K, for perfectly ordered crystals, without zero-point energy, spin–orbit coupling, a Hubbard U or long-range dispersion forces. Here r²SCAN relaxes each crystal first and searches its magnetic orders. B3LYP then relaxes it again on a coarser k-mesh, and its energy is corrected to the usual mesh by the change that r²SCAN shows between the two. In HSE06, where we tested it, that leaves an error of about 2 meV per atom in an insulator, and up to 20 in a metal. Where both functionals give a crystal no moments and a gap of over 0.15 eV, and r²SCAN shows that the coarser mesh displaces its structure, that is corrected in the same way."}, "values": {"volume_Å3_per_atom": 12.03, "density_g_per_cm3": 5.4, "formation_energy_eV_per_atom": -3.284, "band_gap_eV": 4.87, "least_direct_gap_eV": 4.87, "magnetic_order": "none"}, "structure": {"cell": {"a": 7.836}, "sites": [["Sr", "8c", 0.25, 0.25, 0.25], ["Al", "4a", 0, 0, 0], ["Nb", "4b", 0.5, 0.5, 0.5], ["O", "24e", 0.2463, 0, 0]], "relaxed_in": "B3LYP", "starting_structure": "a calculated one from the Materials Cloud three-dimensional crystals database, as copied in the data set Massive Atomic Diversity", "before_relaxation": {"space_group": "Fm-3m", "cell": {"a": 7.768}, "sites": [["Sr", "8c", 0.25, 0.25, 0.25], ["Al", "4a", 0, 0, 0], ["Nb", "4b", 0.5, 0.5, 0.5], ["O", "24e", 0.2455, 0, 0]]}}, "notes_on_the_results": {"notes": ["Relaxed Sr₂AlNbO₆: space group Fm-3m, 10 atoms in the primitive cell, 12.03 Å³ per atom, 5.40 g/cm³", "Neighbours: Sr has 12 O at 2.77 Å [SrO₁₂ cuboctahedron]. Al has 6 O at 1.93 Å [AlO₆ octahedron]. Nb has 6 O at 1.99 Å [NbO₆ octahedron]. O has 1 Al at 1.93 Å, 1 Nb at 1.99 Å (Al–O–Nb 180°) and 4 Sr at 2.77 Å. The shortest Sr–Al distance is 3.39 Å, Sr–Nb 3.39 Å, Sr–Sr 3.92 Å and Al–Nb 3.92 Å.", "Formation energy: −3.284 eV per atom, from fcc Sr (space group Fm-3m), fcc Al (space group Fm-3m), bcc Nb (space group Im-3m) and O₂ molecules.", "Magnetism: no moments.", "r²SCAN had relaxed the crystal to 11.81 Å³ per atom.", "Band gap (B3LYP): 4.87 eV, direct, at Γ. On this structure r²SCAN's gap is 3.49 eV, and direct."]}, "run_times": {"this_calculation": ["r²SCAN single point, 4 runs (10 atoms): from 3 s to 5 s (both of those: 7×7×7 k-mesh) on 4 vCPUs, summing to 15 s.", "r²SCAN relaxation (10 atoms, 4×4×4 k-mesh, 4 steps): 4 s on 4 vCPUs (Intel Xeon 6975P-C).", "B3LYP relaxation (10 atoms, 3×3×3 k-mesh, 4 steps): 8 s on 16 vCPUs (AMD EPYC).", "r²SCAN single point with band energies, 2 runs (10 atoms, 4×4×4 k-mesh): 2 s (bands at 2 k-points) and 4 s (bands at 32 k-points) on 4 vCPUs (AMD EPYC).", "B3LYP single point (10 atoms, 4×4×4 k-mesh): 17 s on 16 vCPUs (AMD EPYC).", "Together these used 8.3 vCPU-minutes."]}}